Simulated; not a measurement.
{"formula": "K3Mg2H7", "space_group": "I4/mmm", "property": "orbital make-up of the electronic states", "method": {"name": "r²SCAN, with Löwdin's projections of the states", "program": "our DFT code", "known_error": "In our tests on 61 crystals, our DFT code and VASP agreed within 0.05 eV on a centre and 1 point on a share nine times in ten, but another choice of orbitals often changes a share by 10 to 60% of itself, and typically moves a centre by 0.1 eV, or by 0.3 for an early metal's d and 0.7 for a metal's p."}, "notes": ["Our DFT code projects the states on free atoms' orbitals, made orthogonal by Löwdin's method, and our own script averages over energy, so counts and shares are approximate.", "A shell's centre is the mean energy of the middle 80% of its filled states, over all its element's atoms, and its marks are the means around their 10% and 90% points. Its count includes its share of the bonds, so a formally empty shell has one too.", "Energies are from the valence-band top, and states are counted down to −12 eV, or −17 for K 3p. A shell may have gaps between its marks, so its centre is a mean and needn't be a level. Weight in a distant band can pull a mark far out, and the centre too.", "The shares of the highest filled and the lowest empty state are means over any states that are degenerate with them. Those within 0.3 eV can differ, since a flatter band nearby can outweigh that state.", "The remaining notes are on the crystal's structure and ground state.", "The gap in r²SCAN is typically 20 to 30% too narrow, by our tests."], "caution": "Some of these results are doubtful; see the notes after them.", "values": {"filled_shells": {"K 3p": {"electrons_per_atom": 6.0, "centre_eV": -12.87, "lower_mark_eV": -13.1, "upper_mark_eV": -12.6}, "H 1s": {"electrons_per_atom": 1.6, "centre_eV": -1.54, "lower_mark_eV": -3.5, "upper_mark_eV": -0.4}}, "shares_within_0.3_eV_of_the_valence_band_top_percent": {"H 1s": 95, "the rest": 5}, "shares_within_0.3_eV_of_the_conduction_band_bottom_percent": {"H 1s": 6, "the rest": 94}, "shares_of_the_highest_filled_state_percent": {"H 1s": 98, "the rest": 2}, "shares_of_the_lowest_empty_state_percent": {"H 1s": 2, "the rest": 98}}, "structure": {"cell": {"a": 4.003, "c": 21.491}, "sites": [["K", "2a", 0, 0, 0], ["K", "4e", 0, 0, 0.1833], ["Mg", "4e", 0, 0, 0.4068], ["H", "2b", 0, 0, 0.5], ["H", "4e", 0, 0, 0.314], ["H", "8g", 0, 0.5, 0.0927]], "relaxed_in": "r²SCAN", "starting_structure": "a calculated one, made by putting other elements into a structure from the Materials Project or the Crystallography Open Database and relaxing it with the learned potential PET-OMat"}, "ground_state": {"method": "r²SCAN", "program": "our DFT code", "energy_above_hull_meV_per_atom": 0, "magnetic_order": "none"}, "notes_on_the_results": {"notes": ["The highest energy at which K 3p holds most of the states is −12.49 eV, and the next band begins 7.40 eV above that.", "The rest of the states lies in shells that aren't named, such as most elements' outer s, or in no orbital, as between the atoms. At the conduction-band bottom it is so large that the named shells are a poor description. Most metals' empty p shells aren't projected on, so their neighbours' counts and shares take in part of that weight."]}, "run_times": {"this_property": ["Our DFT code, r²SCAN single point with density of states (12 atoms, 7×7×7 k-mesh, 14×14×14 k-mesh for the density of states): 11 s on 16 vCPUs (Intel Xeon)."]}}